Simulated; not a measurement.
{"formula": "Ag3BO3", "space_group": "R32", "property": "band gap", "method": {"name": "HSE06, without phonons or spin–orbit coupling", "program": "dft", "known_error": "In our tests HSE06 closed several narrow gaps, of up to 0.3 eV, and an optical one of 0.75 eV. A zero can also be false where the real crystal has a lower symmetry."}, "notes": ["The calculation keeps the crystal's symmetry, so it could miss a gap that needs orbitals or charges to order, or atoms to pair.", "The remaining notes are on the crystal's structure and ground state.", "A real form can lie above another if it is made at high pressure or temperature. DFT can also misrank two forms, as r²SCAN puts rutile above anatase, and hcp Co above bcc.", "r²SCAN puts Cu's and Ag's filled d levels too high, so such a compound's gap is typically 0.8 to 1.5 eV too narrow, and can close."], "values": {"band_gap_eV": 0.0}, "structure": {"cell": {"a": 10.071, "c": 3.193}, "sites": [["Ag", "9d", 0.4883, 0, 0], ["B", "3a", 0, 0, 0], ["O", "9d", 0.8637, 0, 0]], "relaxed_in": "r²SCAN", "starting_structure": "a measured one from the Crystallography Open Database"}, "ground_state": {"method": "r²SCAN", "program": "dft", "energy_above_hull_meV_per_atom": 58, "band_gap_eV": 0.0, "magnetic_order": "none"}, "notes_on_the_results": {"notes": ["The valence and conduction bands overlap, by at least 0.04 eV.", "The remaining notes are on the crystal's structure and ground state.", "The crystal lies 58 meV per atom above another structure of this formula, a measured one (COD 1509894) in space group R-3c."]}, "run_times": {"this_property": ["HSE06 single point with band energies (7 atoms, 189 k-points, bands at 3 k-points): 48 s on 16 vCPUs (AMD EPYC).", "HSE06 single point (7 atoms, 189 k-points): 24 s on 16 vCPUs (AMD EPYC).", "Together these used 19 vCPU-minutes."]}}